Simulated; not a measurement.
{"formula": "SrLaGa", "space_group": "Pnma", "property": "relaxed structure and formation energy", "method": {"name": "r²SCAN", "program": "dft", "known_error": "On alloys and other crystals with few anions or none in our tests, it missed measured formation enthalpies by 0.05 eV per atom and volumes by 1.5% on average. Its competing phases and elements may have used any of our builds. Put on one zero, their energies agreed within 0.13 meV per atom in nine of ten, but about one magnetic run in fifty ended in another state."}, "notes": ["The hull is built from a list of measured and predicted phases of these elements, in the same method. Most of those were relaxed by a learned potential and then loosely by DFT, which in a few left the potential's cell as it was.", "Our list of phases has no other structure of this formula, so none was compared."], "caution": "Some of these results are doubtful; see the notes after them.", "values": {"formation_energy_eV_per_atom": -0.452, "energy_above_hull_meV_per_atom": 8, "cohesive_energy_eV_per_atom": 3.31, "band_gap_eV": 0.0, "states_at_fermi_level_per_eV_per_atom": 0.08, "unenhanced_sommerfeld_coefficient_mJ_per_K2_per_mol_of_atoms": 0.19, "density_g_per_cm3": 4.97, "volume_Å3_per_atom": 32.98, "magnetic_order": "none", "dimensions_of_bonding": 3, "is_polar": false, "nearest_neighbours_Å": {"La–Ga": 3.1, "Sr–Ga": 3.34}, "neighbours": {"Sr": "6 Ga at 3.34 to 4.12 Å, 6 La at 3.68 to 3.88 Å and 2 Sr at 4.19 Å", "La": "4 Ga (1 at 3.10, 1 at 3.11 and 2 at 3.15 Å) and 6 Sr at 3.68 to 3.88 Å", "Ga": "4 La (1 at 3.10, 1 at 3.11 and 2 at 3.15 Å) and 5 Sr (1 at 3.34, 2 at 3.72 and 2 at 3.73 Å)"}, "lowest_mixture_of_other_formulas": [{"formula": "LaGa", "space_group": "Cmcm", "share_of_atoms": 0.667, "formation_energy_eV_per_atom": -0.69, "structure_is_from": "the Materials Project"}, {"formula": "Sr", "share_of_atoms": 0.333}], "energy_above_that_mixture_meV_per_atom": 8}, "structure": {"cell": {"a": 8.074, "b": 5.339, "c": 9.183}, "sites": [["Sr", "4c", 0.016, 0.25, 0.1888], ["La", "4c", 0.169, 0.25, 0.5889], ["Ga", "4c", 0.2834, 0.25, 0.9114]], "relaxed_in": "r²SCAN", "before_relaxation": {"source": "a calculated one from the Alexandria database", "space_group": "Pnma", "cell": {"a": 7.947, "b": 5.358, "c": 9.3}, "sites": [["Sr", "4c", 0.014, 0.25, 0.1923], ["La", "4c", 0.1733, 0.25, 0.586], ["Ga", "4c", 0.2798, 0.25, 0.9101]]}}, "notes_on_the_results": {"notes": ["DFT reaches this structure both by itself and after a learned potential has taken the relaxation's first steps. No distortion of lower symmetry was looked for, except any that an order of spins or orbitals brings, so the crystal may be unstable against one.", "The states at the Fermi level are averaged over about 0.1 eV. Its bands overlap so little that this average may be what gives it most of them, so they and the Sommerfeld coefficient are only rough.", "The formation energy is relative to fcc Sr (ferromagnetic in r²SCAN, unlike the real metal; the moments lower that metal by about 8 meV per Sr atom), double hcp La and α-Ga.", "No lower state came from starting with parallel spins.", "It has no gap, as the valence and conduction bands overlap, by at least 0.05 eV.", "Its bands, in r²SCAN, touch or overlap only slightly, and that functional can close a real gap."]}, "run_times": {"relaxation_and_ground_state": ["The learned potential PET-MAD, first guess at the structure, which DFT may not use (12 atoms): 11 s on 4 vCPUs (AMD EPYC).", "r²SCAN single point, 5 runs (12 atoms): from 17 s (90 k-points, light settings) to 35 s (90 k-points, spin-polarised, light settings) on 4 vCPUs (AMD EPYC), summing to 2.1 min.", "r²SCAN single point (12 atoms, 224 k-points): 13 s on 16 vCPUs (AMD EPYC).", "r²SCAN relaxation, 2 runs (12 atoms): 9 s (54 k-points, 4 steps) and 15 s (90 k-points, 6 steps) on 16 vCPUs (AMD EPYC).", "r²SCAN single point with band energies, 3 runs (12 atoms, 120 k-points): from 13 s (bands at 30 k-points) to 27 s (bands at 346 k-points) on 16 vCPUs (AMD EPYC), summing to 54 s.", "r²SCAN single point with band energies (12 atoms, 120 k-points, bands at 17 k-points): 34 s on 4 vCPUs (Intel Xeon).", "Together these used 36 vCPU-minutes."]}}